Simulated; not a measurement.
{"formula": "Ce5AgSn3", "space_group": "P6_3/mcm", "property": "a calculation that gave no result", "of": {"calculation": "a slab", "settings": {"faces": 3, "most_electrons": 2100, "hybrid_electrons": 1200, "states": true, "thickness": 12, "hybrid": false}, "face": "(1 0 -1 1)", "cut": "2 of 3"}, "method": {"name": "a slab, for the crystal as relaxed in r²SCAN", "program": "dft"}, "notes": ["The remaining notes are on the crystal's structure and ground state.", "r²SCAN leaves the 4f electron of trivalent Ce at the Fermi level, which can make an insulator a metal. A partly filled 4f shell has several states in r²SCAN, and a calculation can end in one that is up to 0.1 eV per atom above the lowest.", "r²SCAN can give a metal moments that are too large, or that the real one lacks, and can choose the wrong order."], "caution": "Some of these results are doubtful; see the notes after them.", "structure": {"cell": {"a": 9.652, "c": 6.619}, "sites": [["Ce", "4d", "1/3", "2/3", 0], ["Ce", "6g", 0.2831, 0, 0.25], ["Ag", "2b", 0, 0, 0], ["Sn", "6g", 0.6283, 0, 0.25]], "relaxed_in": "r²SCAN", "starting_structure": "a calculated one from the Materials Project"}, "ground_state": {"method": "r²SCAN", "program": "dft", "energy_above_hull_meV_per_atom": 14, "magnetic_order": "ferromagnetic"}, "notes_on_the_results": {"notes": ["Those differ slightly, which adds to the error of any difference between the runs, and can by itself fail a check.", "The slab of (1 0 -1 1) gave no values. A run needed more time or memory than it was given."]}, "run_times": {"this_calculation": ["The learned potential PET-OMat, first guess at the structure, which DFT may not use (18 atoms): 8 s on 4 vCPUs (AMD EPYC).", "The learned potential PET-OMat, screening and relaxations of candidate slabs, 4 runs (at most 96 atoms): from 2.0 min (1 face) to 5.8 min (11 faces) on 16 vCPUs, summing to 13 min.", "r²SCAN relaxation in a fixed cell, 2 runs (36 atoms, 16 k-points, spin-polarised, cell with vacuum): 47 min (14 steps) and 82 min (50 steps) on 16 vCPUs.", "r²SCAN relaxation in a fixed cell (72 atoms, 12 k-points, spin-polarised, cell with vacuum, 16 steps): 50 min on 32 vCPUs (Intel Xeon).", "r²SCAN single point, 3 runs (spin-polarised): from 7.9 min (18 atoms, 390 k-points) to 32 min (36 atoms, 30 k-points, cell with vacuum) on 16 vCPUs, summing to 69 min.", "r²SCAN single point (72 atoms, 24 k-points, spin-polarised, cell with vacuum): 67 min on 32 vCPUs (Intel Xeon).", "r²SCAN relaxation in a fixed cell, unfinished (72 atoms, 12 k-points, spin-polarised, cell with vacuum): 5.2 h on 32 vCPUs (AMD EPYC).", "r²SCAN relaxation in a fixed cell, with its SCF unconverged, 2 runs (72 atoms, 8 k-points, spin-polarised, cell with vacuum): 2.3 to 4.9 h each on 32 vCPUs.", "r²SCAN relaxation in a fixed cell, with its SCF unconverged, 4 runs (36 atoms, spin-polarised, cell with vacuum): from 27 min (16 k-points) to 82 min (24 k-points, 2 steps) on 16 vCPUs, summing to 3.9 h.", "r²SCAN relaxation in a fixed cell, out of memory, 2 runs (spin-polarised, cell with vacuum): 2 s (36 atoms, 24 k-points) and 7 s (72 atoms, 8 k-points) on 32 vCPUs.", "r²SCAN relaxation in a fixed cell, 2 runs (36 atoms, spin-polarised, cell with vacuum): 3.7 h (24 k-points, 7 steps) and 3.9 h (16 k-points, 13 steps) on 32 vCPUs (Intel Xeon).", "r²SCAN single point, with its SCF unconverged, 2 runs (36 atoms, spin-polarised, cell with vacuum): 40 min (36 k-points) and 1.9 h (54 k-points) on 16 vCPUs.", "r²SCAN single point, 3 runs (36 atoms, spin-polarised): from 67 min (240 k-points) to 2.9 h (36 k-points, cell with vacuum) on 32 vCPUs (Intel Xeon), summing to 6.8 h.", "r²SCAN single point, 2 runs (18 atoms, spin-polarised): 11 min (360 k-points) and 41 min (432 k-points) on 16 vCPUs (Intel Xeon).", "Together these used 1092 vCPU-hours."]}}